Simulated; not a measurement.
{"formula": "Rb2Pd(NO2)2Cl2", "space_group": "Cmce", "property": "spin–orbit splittings at the band edges", "method": {"name": "r²SCAN with spin–orbit coupling", "program": "dft", "known_error": "In our tests on 11 semiconductors with no atom heavier than tellurium, r²SCAN's split-off energies were typically 5% under the measured ones (in Carrier and Wei, arXiv:cond-mat/0403409), while its gaps are usually too narrow, and its spin splittings have had only one test against measurement (Sakano et al., arXiv:1205.3005)."}, "notes": ["The bands, and so the gap, were made self-consistent with spin–orbit coupling, with no atom moved.", "The crystal has an inversion, which with time reversal keeps every level twofold, so no band's spins are split.", "Coordinates of k are in the reciprocal axes of the conventional cell.", "The remaining notes are on the crystal's structure and ground state.", "In our tests on compounds of Rh, Ir, Pd, Pt or Au with oxygen or a halogen, the gap in r²SCAN was typically 30 to 50% narrower than HSE06's, which may itself be too wide."], "structure": {"cell": {"a": 15.186, "b": 7.646, "c": 7.745}, "sites": [["Rb", "8d", 0.3632, 0, 0], ["Pd", "4a", 0, 0, 0], ["N", "8d", 0.1332, 0, 0], ["Cl", "8f", 0, 0.2146, 0.2151], ["O", "16g", 0.1741, 0.104, 0.9075]], "relaxed_in": "r²SCAN", "starting_structure": "a measured one from the Crystallography Open Database"}, "values": {"r²SCAN_gap_without_the_coupling_eV": 1.98, "r²SCAN_gap_with_the_coupling_eV": 1.96, "valence_top_at": "near k = (1, 0, 0.08)", "conduction_bottom_at": "near k = (0, 0.33, 0)", "valence_spin_splitting_meV": 0, "valence_spin_splitting_coefficient_α_eV_Å": 0, "conduction_spin_splitting_meV": 0, "conduction_spin_splitting_coefficient_α_eV_Å": 0}, "ground_state": {"method": "r²SCAN", "program": "dft", "energy_above_hull_meV_per_atom": 48, "magnetic_order": "none"}, "notes_on_the_results": {"notes": ["Without the coupling, neither edge is a threefold level that lies clear of the other bands, so no split-off energy is given."]}, "run_times": {"this_property": ["r²SCAN+SOC single point with band energies (22 atoms, 3×3×3 k-mesh, with a search for the band edges over many further k-points): 17 s on 16 vCPUs (AMD EPYC)."]}}